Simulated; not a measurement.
{"what": "Modifying a surface, as before an etch: added Br, on bare GaAs(110)", "coverage": "16 Br atoms in the cell, which is 11.8 per nm², or 8/3 for each (1×1) cell of the unreconstructed face", "series": "The coverage changes, through 2, 4, 6, 8, 12, 16, 18 and 24 in the cell.", "method": "Plane-wave PAW DFT in our DFT code, with a smooth cutoff centred on 570 eV, a Γ-centred 3×3 mesh, a dipole correction, and Gaussian smearing of 0.02 eV, extrapolated to zero. Slabs and gases were relaxed in r²SCAN+rVV10. RPBE, rev-vdW-DF2 and HSE06 are single points on the r²SCAN+rVV10 structures and lattice, and of those only rev-vdW-DF2 has dispersion. The cell keeps the untreated lattice, so a modified layer can be strained. Energies have no zero-point, thermal or spin–orbit terms, and none is a barrier. Each slab's energy had a search for lower electronic states, spin-polarised ones included (a lighter one in HSE06). Each gas is the lowest of a few shapes, in each functional's own lowest spin, which needn't be the measured ground state.", "starting_surface": "Ga₃₀As₃₀, over 135.3 Å². The slab was cut from the bulk crystal, with 5 atomic layers and a bare, relaxed back. The lowest 2 are held.", "search": "Basin hopping with short anneals, on the learned potentials PET-MAD-XS and PET-MAD-S (1.6), which have no spin, tried 15,896 structures, with the added atoms on the surface, in its bonds and beneath it. From the lowest, 400 more were tried on another learned potential. In at least one round the lowest there didn't count, as part of its layer had come off or stood too high. The lowest structures on like materials, at a neighbouring coverage (after a further search) and with other added elements were also tried here, first on a learned potential. The structure shown was missed by this coverage's own search, and made from the lowest with another element in the added one's place. The surface's own atoms could move, but none was added or lost. A structure didn't count if a molecule had come off, if two like added atoms had bonded, if one lay among the held atoms, or if it stood over 6 Å above the starting top. DFT calculated 25 of them and relaxed 23, with PET-MAD-S choosing the optimiser's steps. The lowest in this cell needn't be the real surface's form, nor one that it can reach.", "known_errors": "This kind's check against measurements passed for structures, and missed for energies and levels. In r²SCAN+rVV10, 25 bond lengths of adatoms on metals, Si and Ge were off by a mean 1.3% (0.03 Å), and the commonest site was right in all 30 layers, though for I on Ni(100) the lowest structure was a rebuilt one, and not the measured overlayer. It overbound H, O, Cl and I on metals by a mean 12% of the bond to the free atom (0.41 eV in 14 cases, against a mark of 8%), and by 28% in the four with a halogen. On those 14, rev-vdW-DF2 erred by 12% and RPBE by 5%. They take the lowest calculated coverage, which can be below the measured one. In r²SCAN+rVV10, eight changes of a work function, ionisation energy or electron affinity were off by a mean 38% (0.51 eV, against a mark of 25%), and 11 of 12 measured signs were right. The largest error was 87% (2.6 eV), for O on diamond, where the search found a rebuilt layer that the real surface needn't have. No binding energy was checked on a semiconductor. Against nine measured enthalpies of reactions among main-group gases, the bare electronic energies were off by a mean 2% (0.16 eV) in r²SCAN+rVV10, 8% in RPBE, 5% in rev-vdW-DF2 and 2% in HSE06. Against four of tungsten's fluorides, which also lack spin–orbit coupling, r²SCAN+rVV10 overbound by a mean 7% (0.9 eV). Removal energies haven't been checked against measurements, and aren't etch rates. They can jump by several eV between coverages, with how well the hole heals. Of about 1,600 whose remaining atoms another calculation also reached, a fifth were over 10% lower with the rest in its lowest known form. RPBE's removal energies can be far below the others'. In one test each on Si, TiN and HfO₂, relaxing the slabs in RPBE at its own volume raised them by 1, 5 and 19% (up to 0.65 eV), which closed under a fifth of that difference. A second search, twice as hard and from another seed, ended over 0.05 eV a cell above or below the first in 3 of 78 plain overlayers, and in 33 of 76 rebuilt layers. Those 33 differed by a median 3% of the mean reaction energy (0.04 eV), and four by over 10%. On the same structures and one k-point, VASP differed from our DFT code by a mean 0.7% in both 173 reaction energies (0.01 eV) and 100 removal energies (0.03 eV). Lower structures can still have been missed. A rebuilt layer's shift of levels depends on the structure that its search ended in, which all the methods share. In 76 such layers a second search moved it by a mean 22% (0.24 eV) in r²SCAN+rVV10, and by up to 2 eV, with a change of sign. It moved 78 plain overlayers' shifts by a mean 4%, and seven of those by 0.05 to 0.5 eV.", "lowest_structure_in_r²SCAN+rVV10": "Back bonds broken in the cell: 13. Added atoms that lie beneath a neighbour: 2. Atoms other than H, N, O, S and halogens that lie over 1.2 Å from the starting places that they best match: 4 As (up to 5.7 Å; 4 lifted by over 1.5 Å, and at most 3.4) and 2 Ga (up to 7.1 Å; 2 lifted by over 1.5 Å, and at most 3.9). New bonds among the surface's own atoms: 3 As–As and 2 As–Ga.", "reaction_energies_eV (negative is downhill)": [{"reaction": "1/2 Br₂(g) → Br(surface)", "mean_from_the_starting_surface": {"r²SCAN+rVV10": -1.4, "RPBE": -0.95, "rev-vdW-DF2": -1.28, "HSE06": -1.15}, "methods_on_its_sign": "they agree", "mean_from_12_to_16_in_the_cell": {"r²SCAN+rVV10": -1.01, "RPBE": -0.44, "rev-vdW-DF2": -0.92, "HSE06": -0.69}}, {"reaction": "Br(g) → Br(surface)", "mean_from_the_starting_surface": {"r²SCAN+rVV10": -2.57, "RPBE": -2.06, "rev-vdW-DF2": -2.52, "HSE06": -2.29}, "methods_on_its_sign": "they agree"}, {"reaction": "HBr(g) → Br(surface) + 1/2 H₂(g)", "mean_from_the_starting_surface": {"r²SCAN+rVV10": -0.88, "RPBE": -0.47, "rev-vdW-DF2": -0.83, "HSE06": -0.61}, "methods_on_its_sign": "they agree"}], "taking_off_an_atom": {"about": "The energy to take one atom of the surface into the gas, alone or with ligands from within 5 Å. PET-MAD-S ranked up to 12 unlike atoms that have enough within that reach, mostly with only their own and the nearest others, and DFT relaxed what the easiest of those left behind. That had no further search, so each value is an upper bound on its reaction's energy in this cell. A lone atom was taken from a modified site. Bonds and moves are net changes, since a like atom can drop into the hole. Only these products were tried.", "from_this_surface": [{"leaves_as": "GaBr₃(g)", "its_unpaired_electrons_in_r²SCAN+rVV10": 0, "energy_eV": {"r²SCAN+rVV10": 0.98, "RPBE": -0.5, "rev-vdW-DF2": 0.84, "HSE06": 0.09}, "methods_on_the_sign": "they disagree, though the two with dispersion agree", "bonds_cut": {"Ga–Br": 1}, "its_ligands": "It had 3 of its 3 ligands already.", "atoms_tried": 5, "largest_move_of_the_rest_Å": 0.44}, {"leaves_as": "AsBr₃(g)", "its_unpaired_electrons_in_r²SCAN+rVV10": 0, "energy_eV": {"r²SCAN+rVV10": 1.61, "RPBE": 0.11, "rev-vdW-DF2": 1.38, "HSE06": 0.88}, "methods_on_the_sign": "they agree", "bonds_cut": {"As–As": 1, "As–Br": 1}, "its_ligands": "It had 2 of its 3 ligands, and took 1 from other atoms.", "atoms_tried": 4, "largest_move_of_the_rest_Å": 1.69}, {"leaves_as": "GaBr(g)", "its_unpaired_electrons_in_r²SCAN+rVV10": 0, "energy_eV": {"r²SCAN+rVV10": 3.01, "RPBE": 2.2, "rev-vdW-DF2": 2.47, "HSE06": 2.62}, "methods_on_the_sign": "they agree", "bonds_cut": {"Ga–Br": 3}, "net_bonds_gained_by_the_rest": {"As–Br": 1}, "its_ligands": "It had 1 of its 1 ligand already.", "atoms_tried": 5, "largest_move_of_the_rest_Å": 2.03, "with_the_rest_in_its_lowest_known_form": {"about": "Another calculation reached a lower structure of the remaining atoms, by taking GaBr₃ off the surface with added Br (18 in the cell). Getting there from this one may take several hops, which weren't calculated.", "energy_eV": {"r²SCAN+rVV10": 2.19, "RPBE": 0.56, "rev-vdW-DF2": 1.6, "HSE06": 1.37}}}], "from_the_starting_surface": [{"leaves_as": "Ga(g)", "its_unpaired_electrons_in_r²SCAN+rVV10": 1, "energy_eV": {"r²SCAN+rVV10": 5.01, "RPBE": 3.89, "rev-vdW-DF2": 4.36, "HSE06": 4.7}, "methods_on_the_sign": "they agree", "bonds_cut": {"As–Ga": 3}, "net_bonds_gained_by_the_rest": {"As–As": 1}, "atoms_tried": 2, "largest_move_of_the_rest_Å": 1.27}]}, "the_modified_layer": {"about": "All in r²SCAN+rVV10, as means over each group. For the surface's own atoms, two numbers are the values before and after the modification. Bonds are judged by distance. A back bond joins two of the starting surface's atoms, other than H and terminal groups, and counts as broken once it's 25% longer or another atom has gone into it. ICOHP (more negative for a stronger covalent bond, and not a bond energy) and the bond order ICOBI come from our DFT code's own, still provisional projection, and compare only between bonds of the same elements. Bader's charges are left out where their basins are in doubt. Löwdin's depend on the projection, and show only trends.", "added_atoms": [{"atoms": "5 Br, bonded to 1 As", "height_over_those_Å": 0.88, "Bader_charge_e": -0.33, "Löwdin_charge_e": -0.12, "Br–As": {"length_Å": 2.347, "ICOHP_eV": -4.85, "ICOBI": 0.92}}, {"atoms": "5 Br, bonded to 2 Ga", "height_over_those_Å": 1.05, "Bader_charge_e": -0.51, "Löwdin_charge_e": -0.04, "Br–Ga": {"length_Å": 2.518, "range_Å": [2.44, 2.59], "ICOHP_eV": -4.04, "ICOBI": 0.61}}, {"atoms": "4 Br, bonded to 1 Ga", "height_over_those_Å": 1.5, "Bader_charge_e": -0.49, "Löwdin_charge_e": -0.18, "Br–Ga": {"length_Å": 2.29, "ICOHP_eV": -6.4, "ICOBI": 0.96}}, {"atoms": "1 Br, bonded to 2 Ga, with at least one of those over 0.6 Å above it", "height_over_those_Å": 0.2, "Bader_charge_e": -0.51, "Löwdin_charge_e": -0.05, "Br–Ga": {"length_Å": 2.498, "range_Å": [2.4, 2.59], "ICOHP_eV": -4.16, "ICOBI": 0.6}}, {"atoms": "1 Br, bonded to 1 Ga, with at least one of those over 0.6 Å above it", "height_over_those_Å": -1.3, "Bader_charge_e": -0.5, "Löwdin_charge_e": -0.2, "Br–Ga": {"length_Å": 2.292, "ICOHP_eV": -6.31, "ICOBI": 0.94}}], "lowest_and_highest_added_atom_over_the_starting_top_Å": [-0.33, 5.14], "mean_distance_to_the_nearest_like_added_atom_Å": {"Br": 3.61}, "the_surface's_atoms": [{"atoms": "1 lifted As, bonded to 1 Br of the added atoms", "rise_Å": 3.44, "Bader_charge_e": [-0.63, 0.47], "change_of_Löwdin_charge_e": 0.48, "back_bonds_an_atom": {"before": 3.0, "kept": 0.0, "broken": 3.0, "new": {"As": 2.0}}}, {"atoms": "2 lifted As, bonded to 2 Br of the added atoms", "rise_Å": 2.52, "Bader_charge_e": [-0.63, 0.72], "change_of_Löwdin_charge_e": 0.6, "back_bonds_an_atom": {"before": 3.0, "kept": 0.0, "broken": 3.0, "new": {"As": 1.0}}}, {"atoms": "5 Ga, bonded to 1 Br of the added atoms", "rise_Å": -0.13, "Bader_charge_e": [0.72, 0.82], "change_of_Löwdin_charge_e": 0.05, "back_bonds_an_atom": {"before": 3.8, "kept": 3.0, "broken": 0.8}, "kept_back_bonds": {"to": "As", "length_Å": [2.451, 2.441], "ICOHP_eV": [-5.01, -5.11], "ICOBI": [0.816, 0.844]}}, {"atoms": "3 Ga, bonded to 2 Br of the added atoms", "rise_Å": 0.28, "Bader_charge_e": [0.68, 1.01], "change_of_Löwdin_charge_e": 0.02, "back_bonds_an_atom": {"before": 3.0, "kept": 2.0, "broken": 1.0}, "kept_back_bonds": {"to": "As", "length_Å": [2.415, 2.421], "ICOHP_eV": [-5.4, -5.18], "ICOBI": [0.914, 0.841]}}, {"atoms": "1 lifted Ga, bonded to 2 Br of the added atoms", "rise_Å": 2.45, "Bader_charge_e": [0.68, 1.07], "change_of_Löwdin_charge_e": 0.03, "back_bonds_an_atom": {"before": 3.0, "kept": 0.0, "broken": 3.0, "new": {"As": 2.0}}}, {"atoms": "1 lifted Ga, bonded to 4 Br of the added atoms", "rise_Å": 3.93, "Bader_charge_e": [0.68, 1.4], "change_of_Löwdin_charge_e": 0.23, "back_bonds_an_atom": {"before": 3.0, "kept": 0.0, "broken": 3.0}}], "broken_back_bonds_in_the_cell": 13}, "levels_eV": {"about": "The edges are the highest filled and lowest empty levels on the mesh, from the vacuum over the top face. The whole slab's are often states of its untreated back, so the upper half's take only levels with a third or more of their weight above about the starting slab's middle, and can jump by 1 eV or more as a level crosses that share. They are a thin slab's, which may be surface states, and aren't the bulk's ionisation energy or electron affinity.", "edges": {"r²SCAN+rVV10": {"before": {"whole_slab": [-5.17, -4.08], "upper_half": [-5.17, -4.08]}, "after": {"whole_slab": [-6.09, -4.74], "upper_half": [-6.49, -4.54]}}, "HSE06": {"before": {"whole_slab": [-5.33, -3.91], "upper_half": [-5.33, -3.91]}, "after": {"whole_slab": [-6.32, -4.62], "upper_half": [-6.74, -4.37]}}}, "rise_of_the_vacuum_level_over_the_held_atoms'_potential": {"r²SCAN+rVV10": 0.85, "RPBE": 0.87, "rev-vdW-DF2": 0.85, "HSE06": 0.92}}, "other_structures": {"others_that_r²SCAN+rVV10_relaxed_to_within_0.01_to_0.2_eV_a_cell": 3, "some_with_other_sites_or_bonds (which needn't be the next lowest)": [{"r²SCAN+rVV10_energy_above_this_one_eV_a_cell": 0.09, "added_atoms": "5 Br bonded to 2 Ga; 4 Br bonded to 1 As; 4 Br bonded to 1 Ga; 1 Br bonded to 1 As, with at least one of those over 0.6 Å above it; 1 Br bonded to 1 Ga, with at least one of those over 0.6 Å above it; 1 Br bonded to 2 Ga, with at least one of those over 0.6 Å above it. Broken bonds of the surface's own: 13. New ones: 5."}, {"r²SCAN+rVV10_energy_above_this_one_eV_a_cell": 1.25, "added_atoms": "9 Br bonded to 1 Ga; 4 Br bonded to 2 Ga; 2 Br bonded to 2 Ga, with at least one of those over 0.6 Å above it; 1 Br bonded to 1 Ga, with at least one of those over 0.6 Å above it. Broken bonds of the surface's own: 21. New ones: 13."}, {"r²SCAN+rVV10_energy_above_this_one_eV_a_cell": 1.32, "added_atoms": "4 Br bonded to 1 As; 4 Br bonded to 1 Ga; 4 Br bonded to 2 Ga; 3 Br bonded to 1 As and 1 Ga, with at least one of those over 0.6 Å above it; 1 Br bonded to 2 As. Broken bonds of the surface's own: 11. New ones: 3."}]}, "structure": {"about": "Relaxed in r²SCAN+rVV10, in Cartesian Å, and without its 36 deepest atoms.", "cell": [[11.98, 0.0, 0.0], [0.0, 11.295, 0.0], [0.0, 0.0, 28.0]], "added": ["Br 6.19 10.81 15.60", "Br 2.26 5.49 15.37", "Br 3.01 1.89 14.33", "Br 8.77 1.67 14.27", "Br 5.20 7.42 14.10", "Br 8.93 7.21 13.73", "Br 0.61 8.02 13.60", "Br 0.12 0.25 13.06", "Br 0.24 3.99 12.42", "Br 4.09 4.43 12.10", "Br 8.12 4.34 12.04", "Br 3.88 10.06 12.02", "Br 2.03 7.11 10.18", "Br 9.92 1.43 10.16", "Br 2.11 1.45 10.14", "Br 9.90 7.11 10.13"], "others": ["As 9.42 9.49 13.90", "Ga 2.13 3.92 13.72", "As 6.65 0.80 13.69", "As 7.67 10.26 12.33", "As 11.32 9.48 12.27", "Ga 5.90 8.53 12.24", "As 6.00 1.68 10.43", "As 5.98 7.16 10.21", "Ga 7.89 5.63 10.14", "Ga 7.82 0.13 10.08", "Ga 4.03 5.72 10.08", "Ga 4.21 0.16 9.99", "As 11.97 4.38 8.55", "As 0.00 10.03 8.53", "Ga 6.00 2.79 8.26", "As 8.02 9.88 8.21", "As 3.98 4.21 8.19", "As 7.99 4.22 8.18", "As 3.97 9.87 8.17", "Ga 6.00 8.52 8.16", "Ga 10.09 2.94 8.08", "Ga 1.87 2.93 8.08", "Ga 10.11 8.58 8.06", "Ga 1.87 8.59 8.06"]}, "run_times": ["r²SCAN+rVV10 relaxation of the starting surface in our DFT code, with other functionals' single points (60 atoms): 781 s on 16 vCPUs (AMD EPYC).", "r²SCAN+rVV10 relaxations of a gas in our DFT code, with other functionals' single points, 8 runs (1 to 4 atoms): 29 to 657 s each on 8 vCPUs (AMD EPYC, Intel Xeon).", "relaxations with the treatment undone, on the learned potential PET-MAD-S (1.6): 41 s on 16 vCPUs (AMD EPYC 9755).", "r²SCAN+rVV10 relaxations of the surfaces that products leave behind, in our DFT code, with other functionals' single points (59 atoms): 2,454 s on 16 vCPUs (AMD EPYC).", "HSE06 single points in our DFT code, from r²SCAN+rVV10's states (60 atoms): 89 s on one H200.", "basin hopping on the learned potentials PET-MAD-XS and PET-MAD-S (1.6), 5 runs (76 atoms): 1,258 to 2,374 s each on 16 vCPUs (AMD EPYC, Intel Xeon).", "random changes to structures, with no calculation, 2 runs: 6 s each on 4 vCPUs (AMD EPYC).", "relaxations with a learned potential, and not DFT, 8 runs (76 atoms): 1 to 25 s each on one shared H100.", "r²SCAN+rVV10 relaxations of a coverage's candidates in our DFT code, with other functionals' single points, 3 runs (76 atoms): 1,613 to 10,228 s each on 16 vCPUs (AMD EPYC 9755, Intel Xeon, Intel Xeon 6975P-C).", "r²SCAN+rVV10 relaxations of the surfaces that products leave behind, in our DFT code, with other functionals' single points (74 atoms): 7,475 s on 32 vCPUs (AMD EPYC 9755).", "HSE06 single points in our DFT code, from r²SCAN+rVV10's states (76 atoms): 193 s on one H100."]}